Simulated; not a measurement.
{"formula": "AgAlP2S6", "space_group": "Fdd2", "property": "point defect", "of": {"defect": "Se on S's site", "site": ["S", "16b", 0.0205, 0.2442, 0.5043]}, "method": {"name": "HSE06 supercell at one k-point, with the atoms held where r²SCAN left them after a search in PBEsol, and corrected for its size", "program": "VASP 6.6.1, with our DFT code for the band gap and the permittivities, and pydefect 0.10.1 for the correction"}, "notes": ["An electron that might trap itself beside it wasn't sought.", "The remaining notes are on the crystal's structure and ground state.", "r²SCAN puts Cu's and Ag's filled d levels too high, so such a compound's gap is typically 0.6 to 1.1 eV too narrow, and can close."], "caution": "Some of these results are doubtful; see the notes after them.", "values": {"stable_charges": null, "transition_levels": null}, "structure": {"cell": {"a": 7.941, "b": 10.835, "c": 20.786}, "sites": [["Ag", "8a", 0, 0, 0], ["Al", "8a", 0, 0, 0.3304], ["P", "16b", 0.1132, 0.4408, 0.671], ["S", "16b", 0.0054, 0.2762, 0.8421], ["S", "16b", 0.0205, 0.2442, 0.5043], ["S", "16b", 0.0297, 0.265, 0.6643]], "relaxed_in": "r²SCAN", "starting_structure": "a guess, made by putting other elements into another crystal's structure, and relaxing or resizing it with learned potentials"}, "ground_state": {"method": "r²SCAN", "program": "our DFT code", "energy_above_hull_meV_per_atom": 0, "magnetic_order": "none"}, "notes_on_the_results": {"notes": ["Charges from +2 to −2 were calculated, in a supercell of 60 atoms whose images lie 10.8 Å apart. There, at one mean-value k-point, away from Γ, VASP relaxed 18 defect structures with PBEsol, and then, with r²SCAN, the best at each charge that the defect held. A relaxation stops, often at its first step in the second functional, once it is predicted to gain under 4 meV more in the first or 8 meV in the second, and that gain is counted. One that runs out of steps may have up to 50 meV left. The size correction (after Kumagai and Oba) uses a static permittivity of 7.4 to 12.9 by axis. Of three sites it is on the one that is lowest at a charge of 0, by 0.02 and 0.04 eV in PBEsol. Its other charges were started only there, and on another site its levels may differ.", "VASP then ran HSE06 on four of the defect's structures and on the perfect cell, with the atoms held. Those are the states that were stable in r²SCAN or might become so, and the hybrid hasn't tested any other charge. The valence-band top is the perfect cell's highest level, moved by r²SCAN's step from its k-point to the true top, and the gap of 3.2 eV is HSE06's by our DFT code.", "Its levels in HSE06 aren't settled, since the study in r²SCAN, with self-interaction taken out, traps a hole on it, and the hybrid binds it less than that study does, and by under 0.6 eV if at all, on a structure from that study.", "Counting from the valence-band top, the study from r²SCAN's energies, in the same gap, has (+1/0) at 0.39 eV; (0/−2) at 3.06 eV. That study's energy at a charge of +1 isn't plain r²SCAN's, whose self-interaction tends to spread a carrier. The trapped hole's energy is taken from its orbital, as calculated in the same structure without that carrier. Not all of that study's levels are settled.", "These further numbers aren't settled. By HSE06's own states, at +1, 0, −1 and −2, (+1/0) lies 0.10 eV above the valence-band top, and (0/−2) lies 0.05 eV below the conduction-band bottom.", "The remaining notes are on the crystal's structure and ground state.", "Only estimates put some other structures of this formula higher, so one may still be lower. They rest on stored DFT results in our DFT code's r²SCAN+rVV10, shifted by a fit to the scale of our DFT code's r²SCAN. Only the shift depends on structures that a learned potential relaxed."], "on_the_method": {"known_error": "This sort of defect wasn't checked systematically, but donors' levels deeper than 0.1 eV were 0.3 eV from measured ones on average, and anion vacancies' 0.5 eV."}}, "run_times": {"this_property": ["Our DFT code, r²SCAN single point (20 atoms, 32 k-points): 20 s on 4 vCPUs (Intel Xeon).", "Our DFT code, HSE06 single point with band energies (20 atoms, 32 k-points, bands at 1 k-point): 3.0 min on 16 vCPUs (Intel Xeon).", "Our DFT code, r²SCAN single point with band energies (20 atoms, 63 k-points, bands at 4 k-points): 21 s on 4 vCPUs (Intel Xeon).", "Our DFT code, r²SCAN DFPT Γ-point phonons, permittivity and Born charges with their ground state (20 atoms, 32 k-points, further k-points of its own for the field's response): 69 s on 16 vCPUs (Intel Xeon).", "pydefect, finite-size charge corrections, 37 runs: 2 to 8 s each on 4 vCPUs (AMD EPYC), summing to 2.4 min.", "Its runs, timed or not, include those on the perfect crystal, and the semilocal search for the defect's structures."]}}